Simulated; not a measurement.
{"defect": "Al in place of N", "place": "2.4 Å from the electrode's outer plane at interface 1", "stack": "monoclinic HfO₂(010) between TiN(001) electrodes", "series": ["The electrode's outermost N site at interface 1, in a stack of monoclinic HfO₂(010) between TiN(001) electrodes, by what takes it", "Al in place of N, in a stack of monoclinic HfO₂(010) between TiN(001) electrodes, by its depth"], "model": "The clean cell has 288 atoms and an area of 107 Å², with sides of 10.6 and 10.7 Å. It repeats the electrode and the oxide with no vacuum, so it's a shorted capacitor with two interfaces, whose outer planes of metal are 21.5 Å apart. The electrode is 5 atomic planes of rock-salt TiN(001). It's strained by +2.5% and −3.0% in the plane, to fit the oxide, which has r²SCAN's lattice. The oxide has its exact formula, with no further oxygen for the electrode. From interface 1 to 2, its planes of 8 cations have 12, 12, 16, 16, 16, 16, 13 and 11 O atoms before, between and after them. The electrode has drawn O outwards, so that the oxide's outer layers are rebuilt and have O vacancies of their own. The learned potential PET-MAD annealed its faces from 2200 K, with springs that kept the electrode whole and the layers from mixing. r²SCAN took the lowest of 3 such stacks, tried 14 local disturbances on it (none of the last round lowered it by over 0.06 eV), and relaxed its atoms and period. It is one model, and a real interface has many structures. ", "method": "Plane-wave PAW DFT, with waves that fade out about a cutoff of 510 eV and end at 561, a shifted 2×2×1 k-mesh and 0.2 eV of Gaussian smearing, extrapolated to none. The meta-GGA r²SCAN relaxed all the atoms. The screened hybrid HSE06, the meta-GGA LAK and the GGA PBEsol are single points on its structures. Each functional's last run had a search for lower electronic states, and a free spin unless a note says otherwise. A hybrid gives the oxide the widest gap of these, and is the least suited to the metal. The learned potential PET-MAD relaxed 21 starts at this site. r²SCAN relaxed 1 of the resulting forms. Before r²SCAN's lowest form was chosen, another learned potential relaxed 64 distortions of the best so far, and r²SCAN relaxed 3 of the new forms that it gave. The lattice is the clean stack's. Every formation energy includes r²SCAN's step to a 4×4×1 mesh, which is +0.02 eV. The oxide's band edges are its bulk's in the same functional, lined up by the potential at its inner atoms. The cell is neutral, so any charge on the defect comes from the electrodes, whose Fermi level sets it. Every value is for this cell's 9.4 × 10¹³ defects per cm², with no correction to a lone defect. Inside the oxide that density favours smaller charges, lowers a positive defect's levels and raises a negative one's. No value has vibrations or temperature.", "known_errors": "Against 10 measured barriers for electrons, in stacks with stoichiometric interfaces, HSE06 was 1.34 eV off on average (42% of their size), mostly too low. That failed our check, as it did no better between like cases than predicting no change. Against 8 measured barriers for electrons, in stacks with oxidised interfaces, HSE06 was 0.80 eV off on average (25% of their size), mostly too low. That failed our check, as it did no better between like cases than predicting no change. A defect's shift of the barrier had the measured sign in 9 of 9 cases in HSE06, as a median over sites, though 7 of those medians were under 0.1 eV. No formation energy or size of a shift was checked. Where this model's barriers differ from a real gate's, a defect inside the oxide can take another charge there, and its energy differs by about its charge times that. In r²SCAN, doubling the cell's area (at one k-point) lowered the formation energies of charged defects inside the oxide by 0.07 to 0.21 eV in HfO₂ (four cases, averaging 3.5% of their mean size) and by 0.4 to 0.5 eV in SiO₂ (three, 23%). It moved two in amorphous Al₂O₃ by −0.1 and +0.7 eV, the second of which had rebuilt the small cell's glass, and two at an interface by up to 0.06 eV. A harder search, from other random starts, agreed within 0.02 eV in 22 of 23 sampled cases, and lowered one O vacancy in a glass by 1.4 eV (23%). Both used only PET-MAD. Further starts from another learned potential lowered 5 of 50 cases by over 0.1 eV, by a median of 0.4 eV (19%) and up to 4.8, and the method says whether this case had those. No search annealed, so a lower form can still be missed, above all in a glass.", "notes": ["The clean oxide has filled states of its own in its gap, 0.6 eV under the Fermi level in r²SCAN.", "In LAK the program warned that some Bader basins are unstable, as they can be in a metal, so those atoms' charges are less sure."], "conventions": "A formation energy exchanges atoms with fcc Al and N₂ molecules. A solid element has its r²SCAN structure and no spin, and a hybrid's energy for a metal is a doubtful zero. Edges and peaks count from the Fermi level, and the near atoms' places from the defect, with z rising through the oxide from interface 1 to 2. The barrier runs from the Fermi level to the oxide's conduction edge. The bands' shift fades towards a far electrode because the two are shorted. The barrier's shift follows that of the bands back to the nearer interface, and a positive one raises the electrode's effective work function. A peak is one in the density of Kohn–Sham states on the oxide's atoms near the defect, between −5 and +2.8 eV, and isn't a charge transition level. An orbital of both spins that lay wholly on those atoms would count as two states.", "the_site_in_the_clean_stack_in_r²SCAN": [{"atom": "N109", "bonds_angstrom": ["Ti 2.04", "Ti 2.07", "Ti 2.09", "Ti 2.12", "Ti 2.13"], "bader_charge": -1.71}], "agreement_of_the_functionals": {"formation_energy": "the same sign in all, with a spread of 0.50 eV, or 17% of its mean size", "shift_of_the_barrier": "the same sign in all, with a spread of 0.12 eV, or 75% of its mean size"}, "relaxed_structure": {"r²SCAN": {"bonds_angstrom": {"Al289": {"O139": 1.84, "O151": 1.86, "O123": 1.87, "O128": 1.93, "O143": 2.05}}, "broken_bonds_angstrom": {"Hf136–O151": 3.03}, "largest_move_of_a_host_atom_angstrom": {"within 5 Å": 0.84, "beyond": 0.26}, "near_atoms_angstrom": {"Al289": [0.0, 0.0, 0.0], "O139": [1.75, -0.51, -0.24], "O151": [-0.44, 0.03, 1.8], "O123": [0.0, 1.85, -0.24], "O128": [-1.89, 0.12, -0.4], "O143": [-0.45, -1.98, -0.27], "Hf136": [-2.22, 2.0, 0.33], "Hf131": [1.65, -2.56, 0.03], "Ti113": [0.24, 2.02, -2.39], "Hf132": [-2.6, -1.86, -0.16], "Ti120": [2.06, -0.55, -2.39], "Ti114": [-2.24, 0.29, -2.49], "Ti103": [-0.38, -2.37, -2.45], "Hf155": [0.2, 1.65, 3.0], "O141": [-1.22, 2.73, 1.97], "N108": [2.25, 1.49, -2.39], "N102": [-1.84, 2.3, -2.34]}}}, "other_minima_without_the_electronic_search": {"r²SCAN": [{"eV_higher": 0.21, "bonded_to": "two O and two Ti"}, {"eV_higher": 1.13, "bonded_to": "three Ti and two O"}]}, "electrons": {"HSE06": {"oxide_edges_nearest_the_defect_in_the_clean_stack_eV": {"valence": -4.67}, "those_edges_as_the_layer_of_defects_shifts_them_eV": {"valence": -4.59, "conduction": 1.09}, "peaks_that_it_adds_in_that_gap": [{"eV": -1.09, "state": "filled", "states_on_the_near_atoms": 0.8, "mostly_on": ["Hf131", "O143"]}], "bader_charges": {"Al289": 2.52, "O139": -1.54, "O151": -1.51, "O123": -1.53, "O128": -1.5, "O143": -1.54}, "their_changes_from_the_clean_stack": {"O139": -0.25, "O151": -0.16, "O123": -0.18, "O128": -0.17, "O143": -0.11}, "spin_on_the_near_atoms_muB": 0.28, "shift_of_the_oxide's_bands_eV_by_distance_from_that_interface": {"5 Å": 0.07, "8 Å": 0.14, "11 Å": 0.09, "14 Å": 0.06, "17 Å": 0.01}}, "LAK": {"oxide_edges_nearest_the_defect_in_the_clean_stack_eV": {"valence": -3.98}, "those_edges_as_the_layer_of_defects_shifts_them_eV": {"valence": -3.93, "conduction": 0.88}, "peaks_that_it_adds_in_that_gap": [{"eV": -0.89, "state": "filled", "states_on_the_near_atoms": 0.8, "mostly_on": ["Hf131", "O143"]}], "bader_charges": {"Al289": 2.53, "O139": -1.54, "O151": -1.51, "O123": -1.53, "O128": -1.5, "O143": -1.53}, "their_changes_from_the_clean_stack": {"O139": -0.24, "O151": -0.16, "O123": -0.18, "O128": -0.16, "O143": -0.1}, "spin_on_the_near_atoms_muB": 0.34, "shift_of_the_oxide's_bands_eV_by_distance_from_that_interface": {"5 Å": 0.05, "8 Å": 0.11, "11 Å": 0.08, "14 Å": 0.05, "17 Å": 0.01}}, "r²SCAN": {"oxide_edges_nearest_the_defect_in_the_clean_stack_eV": {"valence": -3.81}, "those_edges_as_the_layer_of_defects_shifts_them_eV": {"valence": -3.78, "conduction": 0.8}, "peaks_that_it_adds_in_that_gap": [{"eV": -0.79, "state": "filled", "states_on_the_near_atoms": 0.8, "mostly_on": ["Hf131", "O143"]}], "bader_charges": {"Al289": 2.52, "O139": -1.52, "O151": -1.5, "O123": -1.51, "O128": -1.48, "O143": -1.52}, "their_changes_from_the_clean_stack": {"O139": -0.26, "O151": -0.17, "O123": -0.19, "O128": -0.18, "O143": -0.11}, "spin_on_the_near_atoms_muB": 0.3, "shift_of_the_oxide's_bands_eV_by_distance_from_that_interface": {"5 Å": 0.02, "8 Å": 0.08, "11 Å": 0.05, "14 Å": 0.04, "17 Å": 0.0}}, "PBEsol": {"oxide_edges_nearest_the_defect_in_the_clean_stack_eV": {"valence": -3.33}, "those_edges_as_the_layer_of_defects_shifts_them_eV": {"valence": -3.32}, "peaks_that_it_adds_in_that_gap": [{"eV": -0.62, "state": "filled", "states_on_the_near_atoms": 0.8, "mostly_on": ["Hf131", "O143"]}, {"eV": 0.04, "state": "at the Fermi level", "states_on_the_near_atoms": 0.5, "mostly_on": ["Hf131", "O143"]}], "bader_charges": {"Al289": 2.46, "O139": -1.47, "O151": -1.44, "O123": -1.46, "O128": -1.44, "O143": -1.47}, "their_changes_from_the_clean_stack": {"O139": -0.26, "O151": -0.18, "O123": -0.2, "O128": -0.19, "O143": -0.12}, "spin_on_the_near_atoms_muB": 0.0, "shift_of_the_oxide's_bands_eV_by_distance_from_that_interface": {"5 Å": 0.0, "8 Å": 0.06, "11 Å": 0.03, "14 Å": 0.02, "17 Å": 0.0}}}, "run_times": ["search of the defect's forms with the learned potential PET-MAD (288 atoms): 280 s on 16 vCPUs (Intel Xeon).", "relaxation with r²SCAN, 6 runs (288 atoms): 193 to 1,425 s each on 16 vCPUs (AMD EPYC).", "single point with r²SCAN, 4 runs (288 atoms): 371 to 2,308 s each on 32 vCPUs (AMD EPYC).", "relaxations with a learned potential, and not DFT (288 atoms): 16 s on one shared H100.", "relaxation with r²SCAN (288 atoms): 820 s on 32 vCPUs (AMD EPYC).", "single point with r²SCAN (288 atoms): 58 s on one H200.", "single point with HSE06, 2 runs (288 atoms): 215 to 230 s each on one H200.", "single point with LAK, 2 runs (288 atoms): 1,003 to 1,226 s each on 32 vCPUs (AMD EPYC, Intel Xeon).", "single point with PBEsol, 2 runs (288 atoms): 452 to 1,222 s each on 32 vCPUs (AMD EPYC)."]}